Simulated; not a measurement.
{"formula": "C16H19FO", "space_group": "P2_1", "property": "relaxed structure and formation energy", "method": {"name": "r²SCAN+rVV10", "program": "dft", "known_error": "On molecular and organic crystals with hydrogen in our tests, none with a Hubbard U, it put 14 formation energies 0.1 eV per atom below their measured enthalpies, and made volumes 5% too small, on average. Its competing phases and elements may have used any of our builds. Put on one zero, their energies agreed within 0.13 meV per atom in nine of ten, but about one magnetic run in fifty ended in another state."}, "notes": ["The hull is built from a list of measured and predicted phases of these elements, in the same method. Most of those were relaxed by a learned potential and then loosely by DFT, which in a few left the potential's cell as it was.", "The formation energy leaves out zero-point energy, which matters with so much hydrogen.", "The cohesive energy is relative to free atoms, and not to free molecules.", "An organic compound can lie far above the hull and still keep, since its bonds change only over high barriers.", "The groups are judged by their atoms' distances, and leave out bonds to metals.", "A label such as C1 counts that element's sites, in the structure's order.", "The formation energy is relative to graphite, H₂ molecules, O₂ molecules and F₂ molecules.", "Our list of phases has no other structure of this formula, so none was compared.", "In a crystal of molecules, the gap in r²SCAN+rVV10 was typically 35 to 45% narrower than by G₀W₀ in our tests."], "structure": {"cell": {"a": 8.705, "b": 7.649, "c": 9.803, "beta": 111.4}, "sites": [["C", "2a", 0.0248, 0, 0.1503], ["C", "2a", 0.0287, 0.6357, 0.7835], ["C", "2a", 0.0576, 0.3096, 0.2365], ["C", "2a", 0.0565, 0.3402, 0.8764], ["C", "2a", 0.1126, 0.7701, 0.5054], ["C", "2a", 0.166, 0.6096, 0.7418], ["C", "2a", 0.1917, 0.3146, 0.8366], ["C", "2a", 0.2213, 0.7573, 0.6683], ["C", "2a", 0.247, 0.4474, 0.7679], ["C", "2a", 0.3551, 0.7294, 0.12], ["C", "2a", 0.4018, 0.4106, 0.7343], ["C", "2a", 0.4056, 0.2334, 0.6591], ["C", "2a", 0.4033, 0.7386, 0.6897], ["C", "2a", 0.4125, 0.6758, 0.2804], ["C", "2a", 0.4357, 0.5591, 0.6444], ["C", "2a", 0.4483, 0.8942, 0.1187], ["H", "2a", -0.0175, 0.7826, 0.4891], ["H", "2a", 0.0249, 0.9116, 0.8292], ["H", "2a", 0.0153, 0.235, 0.9289], ["H", "2a", 0.101, 0.3546, 0.35], ["H", "2a", 0.1314, 0.0209, 0.12], ["H", "2a", 0.1235, 0.6535, 0.4452], ["H", "2a", 0.1637, 0.3015, 0.2029], ["H", "2a", 0.1467, 0.8834, 0.4545], ["H", "2a", 0.2081, 0.8795, 0.7212], ["H", "2a", 0.223, 0.7463, 0.0625], ["H", "2a", 0.2559, 0.1906, 0.8614], ["H", "2a", 0.3316, 0.1369, 0.6899], ["H", "2a", 0.3418, 0.7457, 0.3351], ["H", "2a", 0.3551, 0.2441, 0.5398], ["H", "2a", 0.3631, 0.5357, 0.5286], ["H", "2a", 0.3966, 0.6339, 0.057], ["H", "2a", 0.3982, 0.5361, 0.2938], ["H", "2a", 0.4352, 0.8342, 0.6213], ["H", "2a", 0.4817, 0.7612, 0.8043], ["O", "2a", 0.4153, 0.998, 0.0188], ["F", "2a", 0.3975, 0.0503, 0.3446]], "relaxed_in": "r²SCAN+rVV10", "before_relaxation": {"source": "a measured one from the Crystallography Open Database", "space_group": "P2_1", "cell": {"a": 8.971, "b": 7.807, "c": 9.976, "beta": 111.83}, "sites": [["C", "2a", 0.012, 0, 0.1551], ["C", "2a", 0.0396, 0.6282, 0.7769], ["C", "2a", 0.0473, 0.2984, 0.2488], ["C", "2a", 0.0678, 0.3441, 0.877], ["C", "2a", 0.1256, 0.7556, 0.504], ["C", "2a", 0.174, 0.6009, 0.7386], ["C", "2a", 0.2002, 0.3166, 0.841], ["C", "2a", 0.2306, 0.7434, 0.6657], ["C", "2a", 0.2538, 0.4425, 0.7699], ["C", "2a", 0.3552, 0.7284, 0.1176], ["C", "2a", 0.4047, 0.4023, 0.7384], ["C", "2a", 0.4056, 0.2253, 0.6686], ["C", "2a", 0.4077, 0.7216, 0.6895], ["C", "2a", 0.4178, 0.6677, 0.2733], ["C", "2a", 0.4381, 0.5445, 0.6475], ["C", "2a", 0.4479, 0.8883, 0.1171], ["H", "2a", 0.014, 0.7775, 0.4926], ["H", "2a", 0.028, 0.8891, 0.8019], ["H", "2a", 0.0314, 0.2567, 0.9235], ["H", "2a", 0.0915, 0.3232, 0.3526], ["H", "2a", 0.103, 0.0188, 0.13], ["H", "2a", 0.1317, 0.6475, 0.4563], ["H", "2a", 0.1349, 0.2931, 0.2126], ["H", "2a", 0.1643, 0.8493, 0.4601], ["H", "2a", 0.2194, 0.8539, 0.7119], ["H", "2a", 0.2388, 0.7532, 0.0838], ["H", "2a", 0.2558, 0.2105, 0.8649], ["H", "2a", 0.3385, 0.1425, 0.6963], ["H", "2a", 0.3581, 0.722, 0.3279], ["H", "2a", 0.3638, 0.2349, 0.5621], ["H", "2a", 0.3673, 0.5255, 0.5443], ["H", "2a", 0.3733, 0.6402, 0.054], ["H", "2a", 0.4092, 0.5417, 0.2787], ["H", "2a", 0.4384, 0.8068, 0.6309], ["H", "2a", 0.4743, 0.742, 0.7924], ["O", "2a", 0.4167, 0.9887, 0.0191], ["F", "2a", 0.4008, 0.0332, 0.3411]]}}, "values": {"formation_energy_eV_per_atom": -0.192, "energy_above_hull_meV_per_atom": 132, "cohesive_energy_eV_per_atom": 4.83, "band_gap_eV": 3.76, "gap_is_direct": false, "least_direct_gap_eV": 3.78, "density_g_per_cm3": 1.35, "volume_Å3_per_atom": 8.21, "magnetic_order": "none", "covalent_groups_of_non_metals_per_formula_unit": {"C16H19FO": 1}, "dimensions_of_bonding": 0, "is_polar": true, "nearest_neighbours_Å": {"C–H": 1.08, "C–O": 1.21, "C–C": 1.38, "C–F": 1.42}, "neighbours": {"C1, C4 and C7": "1 H at 1.08 Å and 2 C at 1.38 to 1.40 Å (C–C–C 120 to 121°)", "C2, C6 and C9": "3 C at 1.39 to 1.52 Å", "C3 and C5": "3 H at 1.09 to 1.10 Å and 1 C at 1.50 to 1.53 Å", "C8": "1 H at 1.09 Å and 3 C (1 at 1.51 and 2 at 1.53 Å)", "C10, C12, C13 and C14": "2 H at 1.09 to 1.10 Å (107 to 109° apart) and 2 C at 1.50 to 1.55 Å (C–C–C 103 to 110°)", "C11": "4 C at 1.52 to 1.56 Å", "C15": "1 H at 1.09 Å, 1 F at 1.42 Å and 2 C at 1.50 and 1.53 Å", "C16": "1 O at 1.21 Å and 2 C at 1.50 and 1.56 Å", "H1, H2, H3, H4, H5, H6, H7, H8, H9, H10, H11, H12, H13, H14, H15, H16, H17, H18 and H19": "1 C at 1.08 to 1.10 Å", "O": "1 C at 1.21 Å", "F": "1 C at 1.42 Å"}, "lowest_mixture_of_other_formulas": [{"formula": "CH4", "space_group": "I-43m", "share_of_atoms": 0.54, "formation_energy_eV_per_atom": -0.258, "structure_is_from": "the Materials Project"}, {"formula": "C", "share_of_atoms": 0.324}, {"formula": "(H3O)F", "space_group": "Pnma", "share_of_atoms": 0.135, "formation_energy_eV_per_atom": -1.363, "structure_is_from": "the Materials Project"}], "energy_above_that_mixture_meV_per_atom": 132}, "measured": ["Measured at 180 K: a = 8.971 Å, b = 7.807 Å, c = 9.976 Å and β = 111.83° (Chem.Commun., 2014; COD 7115878). The relaxed volume is 6.3% smaller. In the measured cell, the relaxed fractional coordinates put every atom but H within 0.19 Å of its measured place, and every H within 0.31 Å. A measured place of H is often rough, above all where it was found with X-rays, which hardly see H and put it too near the atom that it is bonded to."], "notes_on_the_results": {"notes": ["DFT reaches this structure both by itself and after a learned potential has taken the relaxation's first steps. No distortion of lower symmetry was looked for, except any that an order of spins or orbitals brings, so the crystal may be unstable against one.", "Its volume ends 6% smaller than in the measured structure from which it began. The calculation leaves out thermal and zero-point expansion.", "The strongest bonds, judged by their lengths, form separate C₁₆H₁₉OF groups, and the shortest contact between those is H–H at 2.07 Å. Between atoms other than H it is C–F at 3.13 Å.", "No moments survive from a start with parallel spins.", "The band gap is indirect, from the zone-boundary point k = (0.5, 0, −0.5) to the zone-boundary point k = (0, 0, 0.5). The least direct gap lies at a point near k = (0.03, 0, 0.32). Here k is in the reciprocal axes of the conventional cell."]}, "run_times": {"relaxation_and_ground_state": ["The learned potential PET-MAD, first guess at the structure, which DFT may not use (74 atoms): 48 s on 4 vCPUs (Intel Xeon).", "r²SCAN+rVV10 single point, 2 runs (74 atoms, 16 k-points, spin-polarised): 14 to 16 s each on 16 vCPUs (AMD EPYC).", "r²SCAN+rVV10 relaxation, 3 runs (74 atoms): from 34 s (18 k-points, 14 steps) to 55 s (16 k-points, 14 steps) on 16 vCPUs, summing to 2.4 min.", "r²SCAN+rVV10 single point with band energies, 2 runs (74 atoms, 3×3×3 k-mesh): 24 s (bands at 37 k-points) and 42 s (bands at 57 k-points) on 16 vCPUs (AMD EPYC).", "Together these used 67 vCPU-minutes."]}}